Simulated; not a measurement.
{"formula": "C3H6BrLiN2", "space_group": "P2_1/c", "property": "band gap under pressure", "method": {"name": "r²SCAN+rVV10, from cells of slightly less and more volume with the shape and atoms relaxed, at 0 K", "program": "dft", "known_error": "In our tests of r²SCAN on nine mostly stiff crystals without moments, the gap's dE/d ln V was on average 1.0 eV from the measured one and its dE/dP 7 meV per GPa, though a soft crystal's error per GPa can be many times that."}, "notes": ["The remaining notes are on the crystal's structure and ground state.", "The gap in r²SCAN+rVV10 is typically 20 to 30% too narrow, by our tests."], "caution": "Some of these results are doubtful; see the notes after them.", "values": {"gap_slope_with_pressure_meV_per_GPa": null, "gap_slope_with_log_volume_eV": null, "least_direct_gap_slope_with_log_volume_eV": null, "hydrostatic_bulk_modulus_GPa": null}, "structure": {"cell": {"a": 4.132, "b": 17.246, "c": 8.595, "beta": 99.01}, "sites": [["Li", "4e", 0.2353, 0.061, 0.4328], ["C", "4e", 0.0141, 0.1331, 0.0062], ["C", "4e", 0.0771, 0.2354, 0.4198], ["C", "4e", 0.2937, 0.6846, 0.7485], ["N", "4e", 0.0804, 0.6991, 0.5986], ["N", "4e", 0.2093, 0.1755, 0.4339], ["H", "4e", 0.2058, 0.607, 0.4608], ["H", "4e", 0.1715, 0.6473, 0.8242], ["H", "4e", 0.1424, 0.0894, 0.9466], ["H", "4e", 0.1707, 0.1529, 0.1125], ["H", "4e", 0.358, 0.7397, 0.807], ["H", "4e", 0.5151, 0.6554, 0.7255], ["Br", "4e", 0.3112, 0.5078, 0.1977]], "relaxed_in": "r²SCAN+rVV10", "starting_structure": "a measured one from the Crystallography Open Database"}, "ground_state": {"method": "r²SCAN+rVV10", "program": "dft", "energy_above_hull_meV_per_atom": 216, "band_gap_eV": 4.79, "magnetic_order": "none"}, "notes_on_the_results": {"notes": ["Under pressure the structure rearranges, with atoms moving by up to 0.18 Å, so the numbers that follow may be far off, and don't count as results. With 2% less and more volume (steps of 0.02 in ln V), and the shape and atoms relaxed, the pressure changes by +0.21 and −0.21 GPa, which is a bulk modulus of 10.5 GPa. Each 1% of volume changes a by 0.41%, b by 0.25% and c by 0.43%, and the angles too. The r²SCAN+rVV10 gap changes by −42 meV when squeezed and by +34 meV when stretched, so dE/d ln V is 1.91 eV and dE/dP is −181.4 meV per GPa. The least direct gap changes by −40 meV when squeezed and by +14 meV when stretched. Those make no single slope. The squeezed side alone gives a dE/d ln V of 2.01 eV and the stretched side 0.70, and neither counts as a result.", "Its elastic constants didn't settle whether the structure is mechanically stable, and these results are for it with its symmetry kept.", "The remaining notes are on the crystal's structure and ground state.", "Its volume ends 7% smaller than in the measured structure from which it began. The calculation leaves out thermal and zero-point expansion."]}, "run_times": {"this_property": ["r²SCAN+rVV10 relaxation in a fixed cell, 9 runs (52 atoms, 72 k-points): from 14 s (1 step) to 65 s (9 steps) on 16 vCPUs (AMD EPYC), summing to 5.7 min.", "r²SCAN+rVV10 single point with band energies, 3 runs (52 atoms, 20 k-points): from 15 s to 18 s (both of those: bands at 59 k-points) on 16 vCPUs, summing to 50 s.", "Together these used 1.7 vCPU-hours."]}}